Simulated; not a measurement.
{"formula": "K3Hg2Cl2F5", "space_group": "I4/mmm", "property": "spin–orbit splittings at the band edges", "method": {"name": "r²SCAN with spin–orbit coupling", "program": "dft", "known_error": "In our tests on 11 semiconductors with no atom heavier than tellurium, r²SCAN's split-off energies were typically 5% under the measured ones (in Carrier and Wei, arXiv:cond-mat/0403409), while its gaps are usually too narrow, and its spin splittings have had only one test against measurement (Sakano et al., arXiv:1205.3005)."}, "notes": ["The bands, and so the gap, were made self-consistent with spin–orbit coupling, with no atom moved.", "The crystal has an inversion, which with time reversal keeps every level twofold, so no band's spins are split.", "Coordinates of k are in the reciprocal axes of the conventional cell.", "The remaining notes are on the crystal's structure and ground state.", "The gap of a halide in r²SCAN is typically 25 to 35% too narrow, by our tests."], "structure": {"cell": {"a": 4.602, "c": 23.669}, "sites": [["K", "2a", 0, 0, 0], ["K", "4e", 0, 0, 0.1637], ["Hg", "4e", 0, 0, 0.4058], ["Cl", "4e", 0, 0, 0.3], ["F", "2b", 0, 0, 0.5], ["F", "8g", 0, 0.5, 0.0864]], "relaxed_in": "r²SCAN", "starting_structure": "a calculated one from the Alexandria database"}, "values": {"r²SCAN_gap_without_the_coupling_eV": 1.96, "r²SCAN_gap_with_the_coupling_eV": 1.87, "valence_top_at": "near k = (0.5, 0.5, 0.33)", "conduction_bottom_at": "Γ", "valence_spin_splitting_meV": 0, "valence_spin_splitting_coefficient_α_eV_Å": 0, "conduction_spin_splitting_meV": 0, "conduction_spin_splitting_coefficient_α_eV_Å": 0}, "ground_state": {"method": "r²SCAN", "program": "dft", "energy_above_hull_meV_per_atom": 20, "magnetic_order": "none"}, "notes_on_the_results": {"notes": ["Without the coupling, the valence edge at the zone-boundary point k = (0.5, 0.5, 0.5) has three levels within 220 meV. With it, the second pair of levels there lies 196 meV lower than the first, and the third 201 meV lower. The closest fit to one threefold level has a split-off energy of 5.1 meV. That doesn't count as a value, since the fit misses one of the levels by 14 meV.", "Without the coupling, the conduction edge isn't a threefold level that lies clear of the other bands, so it gets no split-off energy."]}, "run_times": {"this_property": ["r²SCAN+SOC single point with band energies (12 atoms, 49 k-points, with a search for the band edges over many further k-points): 15 s on 16 vCPUs (Intel Xeon)."]}}